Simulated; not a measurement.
{"material": "amorphous SiO₂/largely crystalline HfO₂ with an oxide layer of 50% Al and 50% Ce, at 10.9×10¹⁴ cations/cm²", "family": "thinner and thicker dipole layers between amorphous silica and largely crystalline hafnia", "design": {"dopant": "Al", "codopant": "Ce", "share": 50, "cations": 12}, "added_cations_1e14_per_cm2": {"Al": 5.44, "Ce": 5.44}, "method": "Learned potentials made this structure. NEP89 quenched the two films, and PET-MAD relaxed them, and then, with every mass set to 25 u, melted the middle of the stack at 5000 K, held it at 3200 K for 4.5 ps, cooled it to 1400 K in 9 ps and then to 100 K, and relaxed it. r²SCAN at 500 eV (PAW, Γ point, dipole correction) then relaxed it for up to 12 steps, towards 0.12 eV/Å. Atoms tagged 0 stayed where the potentials put them, and those tagged 2 moved as one body. The undoped stacks' and crystalline oxides' values were calculated beforehand in the DFT code, with the same PAW files. A threshold shift is the vacuum step of a blank, which is the same stack with a layer of HfO₂, less this stack's. The blank's layer has as many cations as this one. What HSE06 adds to the blank is taken from a blank with eight. No cell was tested for whether bonds still join the silica to the hafnia.", "check_against_measurements": "At this dose the method failed its check. With La, Al and Y, mean shifts from the blank were 0.37 V off, where predicting no shift gives 0.29, though the three came out in the measured order. From the stack with no layer, which wasn't the check's zero, they were 0.20 V off. The measured values were interpolated or scaled from other doses, and the other elements and quantities are unchecked at this one. Measured with Al alone, in other stacks: +40 mV for each 10¹⁴/cm² (Suarez-Segovia et al., IEEE Electron Device Letters), and +0.12 V for 0.56 nm of its oxide (Zheng et al., IEEE Transactions on Electron Devices, 2022). No measured shift was compared for Ce.", "limits": "There is no silicon channel, gate metal or fixed charge, and the layer was put at the interface by hand. The potentials have no explicit long-range electrostatics. PET-MAD's energies favour large dipoles more than r²SCAN's do, so it probably exaggerates differences between layers. The slab's free faces can set its gap. The melt's height is fixed by an assumed volume for each oxide, which the added thickness mostly repeats.", "note": "This is one small glass. Its step scatters from glass to glass by 0.6 to 1.2 V, depending on the layer, so only the mean of many is a prediction. A state's shares are as the DFT code divides it among the atoms, and another division would give other shares.", "zero_of_the_shifts": "The blank only adds HfO₂ to HfO₂, which should shift nothing, yet its vacuum step lies 0.41 ± 0.05 V from that of the stack with no layer, for an unknown cause. So the zero of these shifts is unsure by about that much, and those from the blank were mostly more negative than the measured ones.", "threshold_shift_of_all_cells_V": {"mean": -0.475, "standard_error": 0.065, "cells": 122, "mean_from_the_stack_with_no_layer": -0.058}, "r2SCAN": {"vacuum_step_hafnia_less_silica_eV": -0.729, "slab_gap_eV": 1.388, "highest_filled_state_shares": {"O": 0.95, "Si": 0.0, "Hf": 0.04, "Al": 0.0, "Ce": 0.0}, "lowest_empty_state_shares": {"O": 0.04, "Si": 0.0, "Hf": 0.0, "Al": 0.0, "Ce": 0.96}, "threshold_shift_V": -1.063, "largest_force_left_eV_per_angstrom": 0.067, "dopants": {"Al": {"effective_coordination_number": 4.17, "oxygen_bond_angstrom": 1.797, "share_of_its_oxygens_on_Si": 0.43, "share_of_its_oxygens_on_Hf": 0.43}, "Ce": {"effective_coordination_number": 3.93, "oxygen_bond_angstrom": 2.148, "share_of_its_oxygens_on_Si": 0.57, "share_of_its_oxygens_on_Hf": 0.19}}, "Si_O_Si_bridges": 38, "oxygens_on_one_Si": 20, "O_O_bonds": 0}, "structure_from_the_learned_potentials": {"cell_angstrom": [10.5, 10.5, 31.0], "elements": "O O O O O O Si Si Si O O O Si O Si Si Si Si O O O O O Si O O O Si O O Si O O O Si O O O Si O O Si O O O O O Si Si O Si O O O O O Si O O Si O Si O Si Si Si O O Si O O O O Hf Hf O Hf Hf O O Hf O O O Hf O O O O O O O Hf O Hf O O O O O Hf Hf O O O Hf Hf Hf O Hf O Hf O O O Hf O Hf O O O O O Hf O O O O O Hf O O Hf O Hf O O O Hf O O Hf Hf O Al O O O Ce O O O O O O O O O O Ce Ce Al O O O Al Al O O Ce Al O Al O Ce Ce O", "tags": "110011000000110100011000011101011011011011000001000010111000010101010111122221121222212121222121212221222112111121121212212111122212111111112212111111111111111111111111111111111", "positions_angstrom": [[0.466, 2.793, 13.449], [10.488, 5.67, 16.695], [2.245, 6.961, 6.274], [9.739, 0.756, 5.487], [3.302, 2.956, 11.02], [3.719, 0.598, 9.763], [4.377, 3.445, 7.055], [8.325, 4.834, 6.836], [2.793, 5.748, 7.202], [3.972, 4.904, 6.423], [1.731, 2.239, 9.126], [9.006, 8.667, 5.815], [5.827, 8.453, 15.684], [10.25, 5.262, 14.022], [6.05, 4.673, 9.064], [10.405, 10.295, 17.433], [5.438, 9.182, 6.892], [8.047, 7.608, 6.612], [8.058, 1.578, 7.258], [9.504, 8.813, 14.295], [3.414, 5.525, 11.024], [2.16, 9.079, 8.025], [0.265, 2.458, 7.064], [9.608, 6.411, 8.847], [4.755, 3.789, 8.616], [7.125, 4.166, 10.187], [1.553, 7.725, 15.745], [7.987, 9.059, 13.773], [3.973, 8.956, 6.216], [7.152, 6.149, 11.908], [6.451, 1.424, 7.136], [9.024, 4.081, 12.077], [5.138, 1.763, 14.317], [10.213, 9.863, 7.694], [0.011, 4.205, 12.799], [1.875, 0.948, 11.604], [1.187, 9.284, 5.617], [5.58, 6.133, 9.587], [6.155, 0.773, 15.05], [9.506, 5.06, 7.948], [9.19, 6.026, 10.347], [2.748, 4.289, 11.795], [5.422, 9.258, 8.535], [1.712, 4.614, 7.674], [3.032, 2.526, 6.942], [6.487, 8.022, 6.485], [5.645, 2.652, 6.424], [4.022, 6.567, 9.976], [9.346, 2.083, 6.398], [3.34, 6.514, 8.515], [2.411, 8.58, 6.489], [6.914, 4.845, 7.683], [6.726, 8.148, 14.288], [8.411, 7.38, 8.221], [0.516, 9.427, 10.134], [1.136, 4.618, 11.706], [2.625, 1.638, 10.349], [0.404, 7.352, 8.618], [8.251, 6.157, 5.899], [1.647, 2.975, 7.696], [6.047, 0.08, 6.332], [9.691, 4.933, 15.523], [5.942, 1.275, 8.669], [8.097, 5.076, 11.172], [10.173, 9.781, 6.074], [5.231, 0.092, 9.521], [8.738, 3.546, 5.914], [4.292, 7.928, 10.766], [0.667, 8.96, 8.638], [7.428, 0.111, 14.145], [3.107, 3.962, 13.325], [4.548, 7.557, 15.89], [3.78, 6.714, 19.904], [1.926, 4.456, 23.98], [8.923, 4.45, 23.986], [0.174, 0.314, 23.689], [0.179, 7.039, 25.082], [7.086, 8.113, 21.368], [5.503, 9.485, 21.651], [7.177, 5.565, 23.702], [8.977, 0.283, 20.294], [7.177, 0.316, 23.695], [5.428, 5.896, 25.513], [0.158, 3.036, 23.498], [3.675, 1.786, 25.081], [5.43, 1.75, 21.401], [1.924, 0.646, 25.498], [10.453, 0.246, 15.85], [5.422, 3.084, 25.466], [1.893, 9.416, 21.833], [1.934, 8.339, 25.445], [3.693, 8.288, 23.493], [0.17, 1.788, 25.08], [0.137, 9.532, 19.959], [3.684, 7.042, 25.081], [9.025, 4.217, 21.806], [8.929, 8.337, 25.458], [1.982, 4.178, 21.827], [1.93, 5.9, 25.504], [1.917, 3.086, 25.448], [5.429, 9.701, 23.977], [0.139, 8.032, 21.29], [8.925, 0.641, 25.506], [3.678, 0.316, 23.687], [5.434, 8.338, 25.456], [7.193, 2.876, 21.369], [5.128, 0.312, 19.959], [5.428, 4.45, 23.989], [3.538, 9.5, 19.898], [3.629, 2.88, 21.348], [6.34, 7.219, 19.639], [5.388, 5.531, 20.32], [5.42, 0.641, 25.504], [8.87, 1.693, 21.738], [1.82, 6.909, 21.366], [7.173, 1.788, 25.088], [3.446, 5.132, 16.044], [8.924, 9.7, 23.979], [6.918, 8.421, 16.86], [8.932, 5.894, 25.51], [3.683, 3.037, 23.5], [0.3, 4.269, 19.912], [3.681, 5.563, 23.696], [1.877, 0.262, 20.112], [10.276, 8.696, 17.231], [3.822, 4.235, 19.798], [5.727, 0.32, 18.127], [8.916, 3.084, 25.464], [7.171, 3.034, 23.503], [1.927, 9.705, 23.973], [8.868, 9.434, 21.879], [0.175, 5.562, 23.696], [3.63, 8.066, 21.374], [1.93, 1.643, 21.621], [0.228, 2.919, 21.474], [5.368, 4.179, 21.902], [1.484, 9.934, 13.896], [7.17, 4.513, 20.143], [2.078, 5.625, 19.664], [5.421, 6.889, 21.868], [0.173, 8.287, 23.496], [7.181, 7.041, 25.088], [9.07, 5.359, 19.896], [7.183, 8.286, 23.498], [7.586, 4.905, 17.38], [9.998, 3.305, 15.814], [9.032, 0.497, 18.023], [9.463, 0.83, 12.646], [4.028, 3.643, 17.161], [8.796, 3.84, 18.246], [8.158, 8.884, 12.169], [7.363, 1.544, 19.653], [8.233, 6.354, 18.242], [5.999, 10.144, 10.852], [2.693, 2.257, 15.846], [7.706, 9.226, 19.608], [7.131, 1.536, 16.165], [5.89, 4.538, 17.703], [3.528, 1.547, 19.669], [2.897, 1.9, 13.927], [6.466, 8.051, 11.108], [0.552, 9.063, 15.183], [0.199, 6.754, 19.346], [5.306, 9.99, 15.507], [8.095, 5.033, 15.708], [3.024, 6.847, 16.271], [7.381, 7.9, 18.409], [2.002, 3.998, 18.116], [2.27, 6.711, 17.913], [0.262, 2.968, 17.922], [7.282, 1.026, 17.882], [0.085, 1.636, 19.891], [0.586, 7.123, 17.477], [1.244, 0.44, 18.058], [9.285, 1.688, 14.462], [0.344, 9.873, 12.152], [8.844, 6.93, 21.218]]}, "structure_after_r2SCAN": {"cell_angstrom": [10.5, 10.5, 31.0], "elements": "O O O O O O Si Si Si O O O Si O Si Si Si Si O O O O O Si O O O Si O O Si O O O Si O O O Si O O Si O O O O O Si Si O Si O O O O O Si O O Si O Si O Si Si Si O O Si O O O O Hf Hf O Hf Hf O O Hf O O O Hf O O O O O O O Hf O Hf O O O O O Hf Hf O O O Hf Hf Hf O Hf O Hf O O O Hf O Hf O O O O O Hf O O O O O Hf O O Hf O Hf O O O Hf O O Hf Hf O Al O O O Ce O O O O O O O O O O Ce Ce Al O O O Al Al O O Ce Al O Al O Ce Ce O", "tags": "110011000000110100011000011101011011011011000001000010111000010101010111122221121222212121222121212221222112111121121212212111122212111111112212111111111111111111111111111111111", "positions_angstrom": [[0.451, 3.071, 13.542], [10.278, 6.062, 16.709], [2.245, 6.961, 6.274], [9.739, 0.756, 5.487], [3.154, 2.991, 11.139], [3.724, 0.661, 9.813], [4.377, 3.445, 7.055], [8.325, 4.834, 6.836], [2.793, 5.748, 7.202], [3.972, 4.904, 6.423], [1.731, 2.239, 9.126], [9.006, 8.667, 5.815], [5.508, 8.958, 15.677], [10.177, 5.604, 13.997], [6.05, 4.673, 9.064], [10.144, 10.878, 17.464], [5.438, 9.182, 6.892], [8.047, 7.608, 6.612], [8.058, 1.578, 7.258], [9.253, 9.131, 14.476], [3.44, 5.534, 10.979], [2.16, 9.079, 8.025], [0.265, 2.458, 7.064], [9.608, 6.411, 8.847], [4.755, 3.789, 8.616], [7.119, 4.194, 10.213], [1.271, 8.101, 15.792], [7.787, 9.354, 13.856], [3.973, 8.956, 6.216], [7.134, 6.216, 11.923], [6.451, 1.424, 7.136], [8.998, 4.201, 12.166], [5.129, 2.17, 14.042], [10.213, 9.863, 7.694], [-0.01, 4.468, 12.861], [1.764, 0.944, 11.561], [1.187, 9.284, 5.617], [5.596, 6.149, 9.568], [6.017, 1.19, 14.93], [9.506, 5.06, 7.948], [9.172, 6.042, 10.347], [2.687, 4.409, 11.817], [5.422, 9.258, 8.535], [1.712, 4.614, 7.674], [3.032, 2.526, 6.942], [6.487, 8.022, 6.485], [5.645, 2.652, 6.424], [4.046, 6.584, 9.953], [9.346, 2.083, 6.398], [3.34, 6.514, 8.515], [2.411, 8.58, 6.489], [6.914, 4.845, 7.683], [6.465, 8.523, 14.354], [8.411, 7.38, 8.221], [0.473, 9.4, 10.15], [1.093, 4.831, 11.729], [2.582, 1.666, 10.383], [0.404, 7.352, 8.618], [8.251, 6.157, 5.899], [1.647, 2.975, 7.696], [6.047, 0.08, 6.332], [9.476, 5.394, 15.477], [5.942, 1.275, 8.669], [8.066, 5.133, 11.192], [10.173, 9.781, 6.074], [5.209, 0.106, 9.516], [8.738, 3.546, 5.914], [4.285, 7.952, 10.741], [0.667, 8.96, 8.638], [7.286, 0.436, 14.105], [3.05, 4.194, 13.354], [4.236, 8.059, 15.913], [3.413, 7.37, 20.036], [1.579, 5.192, 23.994], [8.576, 5.185, 24.0], [-0.172, 1.05, 23.702], [-0.167, 7.775, 25.096], [6.736, 8.835, 21.392], [5.164, 10.208, 21.651], [6.831, 6.301, 23.715], [8.636, 0.966, 20.289], [6.831, 1.052, 23.709], [5.082, 6.631, 25.526], [-0.188, 3.772, 23.511], [3.329, 2.522, 25.095], [5.114, 2.451, 21.367], [1.578, 1.382, 25.512], [10.223, 0.755, 15.85], [5.076, 3.82, 25.48], [1.548, 10.141, 21.838], [1.588, 9.075, 25.458], [3.347, 9.024, 23.507], [-0.176, 2.523, 25.094], [-0.21, 10.188, 19.948], [3.338, 7.777, 25.095], [8.66, 4.933, 21.809], [8.583, 9.072, 25.472], [1.67, 4.92, 21.769], [1.584, 6.635, 25.518], [1.571, 3.822, 25.461], [5.083, 10.437, 23.991], [-0.223, 8.739, 21.329], [8.579, 1.377, 25.52], [3.332, 1.052, 23.7], [5.088, 9.073, 25.47], [6.86, 3.577, 21.378], [4.805, 1.023, 19.928], [5.082, 5.186, 24.003], [3.22, 10.192, 19.901], [3.303, 3.57, 21.363], [6.006, 7.888, 19.669], [5.051, 6.25, 20.42], [5.074, 1.377, 25.518], [8.531, 2.4, 21.739], [1.435, 7.63, 21.397], [6.827, 2.523, 25.102], [3.135, 5.558, 16.109], [8.578, 10.436, 23.993], [6.536, 9.104, 16.9], [8.586, 6.63, 25.524], [3.337, 3.773, 23.514], [-0.092, 4.914, 19.927], [3.335, 6.299, 23.71], [1.545, 0.954, 20.137], [10.129, 9.263, 17.233], [3.574, 4.901, 19.794], [5.32, 1.218, 18.058], [8.57, 3.82, 25.478], [6.825, 3.77, 23.517], [1.581, 10.441, 23.987], [8.511, 10.148, 21.881], [-0.171, 6.298, 23.709], [3.284, 8.796, 21.407], [1.587, 2.366, 21.637], [-0.137, 3.59, 21.486], [5.035, 4.871, 21.94], [1.23, 10.223, 13.974], [6.802, 5.182, 20.122], [1.723, 6.24, 19.802], [5.104, 7.62, 21.938], [-0.173, 9.022, 23.51], [6.835, 7.777, 25.102], [8.703, 6.035, 19.886], [6.837, 9.021, 23.512], [7.32, 5.567, 17.266], [9.607, 3.745, 15.753], [8.743, 1.081, 17.998], [9.387, 1.074, 12.614], [3.768, 4.124, 17.328], [8.46, 4.508, 18.209], [8.043, 9.031, 12.283], [7.071, 2.212, 19.612], [7.884, 7.024, 18.185], [5.986, 10.188, 10.853], [2.804, 2.584, 15.882], [7.306, 9.939, 19.586], [6.952, 1.945, 16.06], [5.666, 5.05, 17.51], [3.189, 2.234, 19.696], [2.89, 2.146, 13.998], [6.43, 8.12, 11.168], [0.279, 9.481, 15.322], [-0.12, 7.341, 19.306], [5.013, 10.487, 15.336], [7.912, 5.71, 15.612], [2.755, 7.26, 16.332], [7.026, 8.554, 18.432], [1.686, 4.454, 18.223], [2.016, 7.179, 17.972], [-0.099, 3.608, 17.934], [6.983, 1.651, 17.839], [-0.251, 2.284, 19.912], [0.34, 7.592, 17.482], [0.948, 1.092, 18.078], [9.143, 2.038, 14.355], [0.225, 10.002, 12.174], [8.498, 7.649, 21.171]]}, "run_times": ["melt and quench of 2 cells with the learned potential PET-MAD, 64 runs (177 atoms): 2,208 to 4,843 s each on 4 vCPUs (AMD EPYC, Intel Xeon).", "r²SCAN relaxation, 127 runs (177 atoms): 506 to 12,526 s each on 16 vCPUs (AMD EPYC, Intel Xeon).", "HSE06 single point, 4 runs (177 atoms): 598 to 713 s each on 16 vCPUs (AMD EPYC).", "r²SCAN relaxation, with no result as it passed its time limit: 21,604 s on 16 vCPUs (AMD EPYC)."]}